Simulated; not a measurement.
{"formula": "TaRuAs", "space_group": "F-43m", "property": "point defect", "of": {"defect": "N on As's site"}, "method": {"name": "HSE06 supercell at one k-point, with the atoms held where r²SCAN left them after a search in PBEsol, and corrected for its size", "program": "VASP 6.6.1, with our DFT code for the band gap and the permittivities, and pydefect 0.10.1 for the correction"}, "notes": ["An electron that might trap itself beside it wasn't sought. Only the nearest neighbours are listed, so longer bonds may be left out."], "caution": "Some of these results are doubtful; see the notes after them.", "structure": {"cell": {"a": 5.934}, "sites": [["Ta", "4a", 0, 0, 0], ["Ru", "4c", 0.25, 0.25, 0.25], ["As", "4b", 0.5, 0.5, 0.5]], "relaxed_in": "r²SCAN", "starting_structure": "a calculated one from the Alexandria database"}, "values": {"host_band_gap_eV": 1.33, "stable_charges": null, "transition_levels": [{"charges": "0/-1", "above_valence_band_eV": 0.64, "below_conduction_band_eV": 0.69}, {"charges": "-1/-2", "above_valence_band_eV": 0.84, "below_conduction_band_eV": 0.49}, {"charges": "-2/-3", "above_valence_band_eV": 1.14, "below_conduction_band_eV": 0.19}, {"charges": "-3/-4", "above_valence_band_eV": 1.19, "below_conduction_band_eV": 0.14}]}, "ground_state": {"method": "r²SCAN", "program": "our DFT code", "energy_above_hull_meV_per_atom": 0, "magnetic_order": "none"}, "notes_on_the_results": {"notes": ["Charges from +4 to −4 were calculated, in a supercell of 48 atoms whose images lie 10.3 Å apart. There, at one mean-value k-point, away from Γ, VASP relaxed 38 defect structures with PBEsol, and then, with r²SCAN, the best at each charge that the defect held. A relaxation stops, often at its first step in the second functional, once it is predicted to gain under 4 meV more in the first or 8 meV in the second, and that gain is counted. One that runs out of steps may have up to 50 meV left. The size correction (after Kumagai and Oba) uses a static permittivity of 29.", "VASP then ran HSE06 on nine of the defect's structures and on the perfect cell, with the atoms held. Those are the states that were stable in r²SCAN or might become so, and the hybrid hasn't tested any other charge. The valence-band top is the perfect cell's highest level, moved by r²SCAN's step from its k-point to the true top, and the gap of 1.3 eV is HSE06's by our DFT code. These values leave out spin–orbit coupling, which narrows the ground state's gap by 0.02 eV.", "A charge of +3 isn't counted, since its last carriers are probably the band's own, which only so small a cell holds near the defect.", "As the Fermi level rises through the gap, the defect's charge seems to go from +3 to 0, then −1, then −2, then −3, then −4. (+3/0) isn't settled, and came out 0.09 eV above the valence-band top and 1.24 eV below the conduction-band bottom. It takes more than one electron at once, but there the charge +2 lies 0.06 eV higher and +1 lies 0.08 eV higher, so near that a negative U isn't shown. (0/−1) lies 0.64 eV above the valence-band top and 0.69 eV below the conduction-band bottom. (−1/−2) lies 0.84 eV above the valence-band top and 0.49 eV below the conduction-band bottom. (−2/−3) lies 1.14 eV above the valence-band top and 0.19 eV below the conduction-band bottom. (−3/−4) lies 1.19 eV above the valence-band top and 0.14 eV below the conduction-band bottom.", "Counting from the valence-band top, the study from r²SCAN's energies, in the same gap, has (+4/+2) at 0.06 eV; (+2/0) at 0.08 eV; (0/−1) at 0.74 eV; (−1/−2) at 0.85 eV; (−2/−3) at 1.14 eV; (−3/−4) at 1.20 eV. Not all of that study's levels are settled.", "At a charge of 0, it has 4 Ru at 2.53 Å and 6 Ta at 2.91 to 2.95 Å, where As had 4 Ru at 2.57 Å and 6 Ta at 2.97 Å. At a charge of −1, with one unpaired electron and 59% of the atoms' spin on one N, three Ta and one Ru, it has 3 Ta at 2.07 to 3.01 Å and 1 Ru at 2.11 Å, where As had 4 Ru at 2.57 Å and 6 Ta at 2.97 Å (of which 3 Ta are now 3.64 to 4.08 Å away and 3 Ru are now 2.78 to 3.93 Å away), and lies 1.4 Å off the site. At a charge of −2, it has 3 Ta at 2.06 to 2.98 Å and 1 Ru at 2.12 Å, where As had 4 Ru at 2.57 Å and 6 Ta at 2.97 Å (of which 3 Ta are now 3.71 to 4.13 Å away and 3 Ru are now 2.78 to 4.04 Å away), and lies 1.5 Å off the site. At a charge of −3, with one unpaired electron and 47% of the atoms' spin on three Ta, it has 3 Ta at 2.02 to 2.93 Å and 1 Ru at 2.12 Å, where As had 4 Ru at 2.57 Å and 6 Ta at 2.97 Å (of which 3 Ta are now 3.69 to 4.18 Å away and 3 Ru are now 2.80 to 4.06 Å away), and lies 1.5 Å off the site. At a charge of +3, with one unpaired electron and 78% of the atoms' spin on two Ru, one Ta and one N, it has 2 Ru at 1.95 Å and 1 Ta at 2.07 Å, where As had 4 Ru at 2.57 Å and 6 Ta at 2.97 Å (of which 5 Ta are now 3.19 to 4.04 Å away and 2 Ru are now 3.33 Å away), and lies 1.0 Å off the site.", "This method has missed carriers that trap themselves on low-spin Co in its oxides, so it may miss one on Ru here, and a level near a band edge may in truth be deeper. That near the valence-band top, and at so high a charge, (+3/0) may not lie in the gap at all, given the error of the correction for the cell's size. That near the conduction-band bottom, and at so high a charge, (−2/−3) and (−3/−4) may not lie in the gap at all, given the error of the correction for the cell's size.", "The charges −1 and −3 are stable by 0.10 eV at most, which is within this method's error, so they may not all be stable.", "The remaining notes are on the crystal's structure and ground state.", "At its size, the gap in r²SCAN is typically 20 to 40% too narrow, by our tests, and can be under half the real one."], "on_the_method": {"known_error": "This sort of defect wasn't checked systematically, but donors' levels deeper than 0.1 eV were 0.3 eV from measured ones on average, and anion vacancies' 0.5 eV."}}, "run_times": {"this_property": ["Our DFT code, r²SCAN single point (3 atoms, 6×6×6 k-mesh): 5 s on 4 vCPUs (Intel Xeon).", "Our DFT code, HSE06 single point with band energies (3 atoms, 7×7×7 k-mesh, bands at 4 k-points): 38 s on 16 vCPUs (AMD EPYC).", "Our DFT code, r²SCAN single point with band energies (3 atoms, 7×7×7 k-mesh, bands at 4 k-points): 4 s on 4 vCPUs (AMD EPYC).", "Our DFT code, r²SCAN DFPT Γ-point phonons, permittivity and Born charges with their ground state (3 atoms, 432 k-points, further k-points of its own for the field's response): 23 s on 4 vCPUs (AMD EPYC).", "pydefect, finite-size charge corrections, 52 runs: 2 to 3 s each on 4 vCPUs, summing to 2.1 min.", "Its runs, timed or not, include those on the perfect crystal, and the semilocal search for the defect's structures."]}}